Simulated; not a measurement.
{"formula": "Y6Al2CN", "space_group": "Fm-3m", "property": "optical response and colour of a metal", "method": {"name": "r²SCAN", "program": "dft", "known_error": "In our tests on 21 metals, its reflectance near 633 nm missed the measured one by 4 percentage points in the median, but by 19 to 28 in copper, TiN and AuAl₂, and in an earlier test by 38 in VN."}, "notes": ["The spectrum is that of independent particles, without local fields or spin–orbit coupling. The free electrons' damping isn't calculated, but taken as 0.1 eV. The transitions between bands are smeared by 0.1 eV, and their lifetimes, which would smooth peaks and dips, are left out.", "A reflectance is a flat surface's at normal incidence, and the colour is that of its mirror reflection in daylight. They and ε are means over polarisations. The film is free-standing and has that mean ε, and the sunlight is AM1.5G. The sphere is far smaller than the wavelength, and a value for a range is a mean over photon energy.", "The lowest plasmon is taken as the first energy at which ε₁ rises through zero with an ε₂ under 2, or under 5 if that zero is sharp. The strongest peak of energy loss can lie far higher."], "values": {"unscreened_plasma_energy_of_free_electrons_eV": 2.41, "lowest_plasmon_eV": 0.52, "interband_onset_eV": 0.71, "width_of_clear_window_above_plasmon_eV": 0.2, "reflectance_percent": {"450 nm": 58, "550 nm": 50, "633 nm": 52, "650 nm": 53}, "permittivity_at_633_nm": {"ε1": 8.7, "ε2": 24}, "interband_ε2": {"0.5 eV": 0.0, "0.75 eV": 1.9, "1 eV": 10, "1.25 eV": 14, "1.5 eV": 16, "2 eV": 23, "3 eV": 13, "5 eV": 5.3}, "colour_CIELAB": {"L*": 76, "a*": 4, "b*": -6, "C*": 7}, "sunlight_absorbed_by_an_opaque_piece_percent": 53, "daylight_through_a_10_nm_film_percent": 22, "absorption_of_a_small_sphere_in_water_um2_per_um3": {"400 to 700 nm": 13, "700 to 1350 nm": 3.1}, "mean_interband_ε2_from_800_to_2500_nm": 8.8}, "structure": {"cell": {"a": 9.654}, "sites": [["Y", "24e", 0.2507, 0, 0], ["Al", "8c", 0.25, 0.25, 0.25], ["C", "4a", 0, 0, 0], ["N", "4b", 0.5, 0.5, 0.5]], "relaxed_in": "r²SCAN", "starting_structure": "a guess, made by putting other elements into another crystal's structure, and relaxing or resizing it with learned potentials"}, "ground_state": {"method": "r²SCAN", "program": "dft", "energy_above_hull_meV_per_atom": 0, "magnetic_order": "none"}, "notes_on_the_results": {"notes": ["With the transitions between bands, the lowest plasmon lies at 0.52 eV, where the mean ε₁ rises through zero and ε₂, with the free electrons' part, is 4.0. With such a loss a zero counts only if its width is under a fifth of its energy, and this one's width is 0.09 eV, which depends on the assumed damping.", "Up to 8 eV, the mean ε₂ of the transitions between bands has local peaks of 25 at 1.9 eV, 9.1 at 4.4 eV and 5.8 at 5.7 eV. It first reaches 1 at 0.71 eV. It stays under 1 from the plasmon up to 0.71 eV, which is a clear window of 0.20 eV.", "Between 0.5 and 5 eV, a small sphere of it in water absorbs with its most prominent peak at 4.00 eV, where its cross-section for each volume is 55 μm² per μm³ and ε is −0.88 + 6.7i. By 5 eV that cross-section has risen further, to 95. The sphere's plasmon needs ε₁ near −3.5 and a small ε₂."]}, "run_times": {"this_property": ["r²SCAN single point with independent-particle optics (10 atoms, 7×7×7 k-mesh, 136 bands, k·p interpolation between the k-points): 40 s on 4 vCPUs (AMD EPYC)."]}}